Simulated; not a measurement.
{"formula": "ScNb4Ru5", "space_group": "P4/mmm", "property": "magnetic moments under pressure", "method": {"name": "r²SCAN, from cells of slightly less and more volume with the shape and atoms relaxed, at 0 K", "program": "dft", "known_error": "In our tests of r²SCAN on three strongly magnetic metals, the net moment's fall with pressure was within 12% of the measured one in two of them, but three times too small in YFe₂, and in 29 crystals whose d ln m/d ln V was 1 or more, another meta-GGA found no magnetic order in half, and typically differed by a factor of two in the rest."}, "caution": "Some of these results are doubtful; see the notes after them.", "values": {"log_moment_slope_with_log_volume": null, "hydrostatic_bulk_modulus_GPa": null}, "structure": {"cell": {"a": 3.172, "c": 15.803}, "sites": [["Sc", "1a", 0, 0, 0], ["Nb", "2g", 0, 0, 0.2007], ["Nb", "2g", 0, 0, 0.4002], ["Ru", "1d", 0.5, 0.5, 0.5], ["Ru", "2h", 0.5, 0.5, 0.1058], ["Ru", "2h", 0.5, 0.5, 0.3031]], "relaxed_in": "r²SCAN", "starting_structure": "a calculated one from the Alexandria database"}, "ground_state": {"method": "r²SCAN", "program": "dft", "energy_above_hull_meV_per_atom": 59, "magnetic_order": "ferromagnetic", "kind_of_order_is_decided_in_this_method": false}, "notes_on_the_results": {"notes": ["Under pressure the cell's shape doesn't follow smoothly, so the numbers that follow may be far off, and don't count as results. With 2% less and more volume (steps of 0.02 in ln V), and the shape and atoms relaxed, in the same magnetic order, the pressure changes by +4.53 and −4.16 GPa, which is a bulk modulus of 217 GPa. Each 1% of volume changes a by 0.38% and c by 0.23%. The integral of the spin density's size, which is 0.15 μB per atom, changes by −10.35% when squeezed and by +8.92% when stretched, so d ln m/d ln V is 4.82. The net moment changes by −0.129 and +0.106 μB per formula unit.", "The remaining notes are on the crystal's structure and ground state.", "The magnetic order is undecided, since the lowest states are too close to rank with confidence. DFT often gives a metal weak moments that the real one lacks, so this one's may not be real.", "The ground state leaves out spin–orbit coupling, which is strong on Ru, and can change or remove the moments, and with them the order and any gap."]}, "run_times": {"this_property": ["r²SCAN relaxation in a fixed cell, 7 runs (10 atoms, 576 k-points, spin-polarised): from 38 s (4 steps) to 2.0 min (6 steps) on 16 vCPUs, summing to 8.0 min."]}}